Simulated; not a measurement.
{"material": "amorphous Hf₅₁Zr₂₉Lu₁₂Si₈ oxynitride with 29% N", "nominal_atomic_percent": {"Hf": 18.93, "Lu": 4.45, "N": 18.24, "O": 44.65, "Si": 2.97, "Zr": 10.76}, "how_its_cells_were_made": "The learned potential PET-MAD-S 1.6 cooled 6 melts of about 102 atoms (starting temperature 4500 K) at 98 to 290 K/ps, with its pressure corrected to DFT's, to 45% of their starting temperature, and then to 300 K in a few ps. VASP, in r²SCAN+rVV10 without spin, then relaxed each glass's atoms and volume at 0 K. Springs kept the hot anions from pairing. So fast a quench leaves more disorder than a real glass has, and the composition may really crystallise or unmix.", "cell": "Number 4 of 6. One cell's values scatter about the glass's.", "atoms_in_the_cell": {"Hf": 19, "Lu": 5, "N": 19, "O": 45, "Si": 3, "Zr": 11}, "structure": {"method": "A learned potential's quench, last relaxed in r²SCAN+rVV10 by our DFT code.", "cubic_cell_side_angstrom": 10.94, "positions_angstrom": {"Hf": [[6.9, 1.01, 10.11], [2.85, 4.24, 4.99], [7.38, 6.27, 1.76], [4.74, 4.82, 2.64], [1.71, 10.75, 8.35], [10.69, 5.03, 4.92], [0.25, 3.13, 2.54], [9.51, 5.83, 8.16], [1.02, 7.98, 6.12], [9.6, 0.02, 1.11], [10.44, 6.11, 0.89], [3.81, 9.97, 5.9], [1.1, 2.61, 10.29], [6.69, 7.39, 6.45], [4.34, 3.21, 10.74], [0.49, 8.03, 9.46], [4.21, 8.28, 8.47], [3.75, 10.82, 10.47], [10.24, 8.32, 3.43]], "Lu": [[9.08, 9.28, 6.4], [7.85, 8.45, 9.6], [6.08, 4.35, 8.22], [9.61, 0.27, 8.89], [3.24, 1.32, 2.46]], "N": [[8.33, 4.82, 0.88], [7.75, 8.21, 4.85], [9.49, 4.03, 3.61], [2.81, 1.5, 9.44], [1.11, 1.7, 4.21], [5.51, 2.32, 9.18], [9.32, 4.51, 6.45], [9.73, 6.95, 10.07], [10.62, 7.01, 4.94], [1.99, 9.65, 10.09], [7.92, 1.93, 0.63], [7.8, 10.39, 7.8], [2.49, 0.48, 6.63], [0.5, 6.7, 7.85], [1.14, 3.94, 6.34], [10.85, 9.64, 5.11], [10.86, 4.04, 0.66], [4.73, 8.01, 6.27], [4.16, 5.77, 4.38]], "O": [[3.84, 4.0, 7.47], [1.69, 2.1, 1.25], [2.43, 4.2, 9.84], [8.52, 7.49, 7.54], [2.71, 8.35, 4.76], [0.42, 1.44, 8.38], [3.33, 0.16, 4.27], [5.12, 6.71, 1.69], [4.44, 1.42, 0.77], [9.78, 1.54, 2.57], [2.45, 6.25, 6.12], [3.38, 9.99, 1.5], [5.05, 5.03, 10.03], [0.29, 10.24, 2.43], [6.14, 7.71, 8.49], [3.49, 2.43, 5.61], [10.84, 9.54, 8.04], [10.75, 3.97, 8.89], [6.55, 5.48, 6.34], [3.2, 6.59, 8.74], [7.2, 2.43, 4.12], [5.76, 10.29, 10.79], [8.05, 4.73, 9.06], [2.46, 8.94, 7.35], [1.3, 4.52, 3.64], [9.56, 1.31, 6.15], [4.19, 10.34, 8.49], [9.14, 6.99, 2.28], [7.1, 7.97, 0.6], [8.71, 9.76, 2.73], [3.71, 3.25, 3.34], [6.06, 9.57, 3.06], [10.59, 9.37, 0.13], [7.93, 10.78, 4.86], [4.24, 8.13, 10.56], [5.78, 3.57, 1.38], [3.37, 4.69, 1.16], [10.44, 1.33, 10.73], [6.8, 2.92, 6.69], [0.67, 7.52, 2.22], [8.37, 1.98, 8.9], [8.37, 10.41, 10.48], [6.83, 5.03, 3.33], [5.28, 0.42, 6.35], [1.47, 6.97, 10.93]], "Si": [[7.48, 9.54, 3.85], [2.42, 1.26, 5.16], [3.66, 7.07, 5.28]], "Zr": [[7.64, 4.09, 5.18], [4.06, 1.89, 7.63], [7.25, 0.95, 6.46], [10.35, 0.53, 4.34], [1.47, 9.11, 1.18], [1.98, 5.07, 7.99], [3.53, 6.17, 10.77], [10.52, 2.89, 7.1], [9.01, 3.45, 10.4], [5.39, 8.79, 1.27], [7.71, 3.13, 2.3]]}}, "density": {"method": "The volume that VASP's r²SCAN+rVV10 gave after the learned potential's quench.", "known_error": "It was 4% from the measured density (root mean square) in 45 oxide glasses and dense films.", "g_per_cm3": 8.04}, "thermal_conductivity": {"method": "Calculated by the harmonic theory of Allen and Feldman, in r²SCAN+rVV10 without spin, by our plane-wave PAW DFT code. That relaxed the cell's atoms again at its volume, to 0.003 eV/Å, and found its force constants by perturbation theory, at 500 eV and Γ. They were interpolated to 4×4×4 wavevectors, with the long-ranged forces of the Born charges. A mode's diffusivity sums its couplings to the others by the heat flux, and we gave that sum's delta function a Gaussian's standard deviation of 1.1 meV, which is four spacings of the lower half of the modes. The modes have Bose–Einstein statistics, and the structure is frozen at every temperature. Anharmonicity, the long free paths of sound waves, any electrons' heat and a film's interfaces are left out.", "known_error": "It usually reads low, and it failed its check on films. For about 55 bulk oxide glasses at room temperature, it gave a median 0.8 of the measured value, and 0.65 to 1.1 for eight in ten. About a quarter of those were measured as diffusivities, which we multiplied by our own heat capacities. For 19 oxide and nitride films the median was 0.8 too, but that range was 0.5 to 1.6, and it predicted the changes between one laboratory's films no better than assuming none. In–Zn and In–Ga–Zn oxides read 0.45 to 0.75, and no oxide of Hf or Zr could be checked. Other temperatures are nearly unchecked, and the cold values can be much lower still, as Si₃N₄'s was at 100 K.", "at_300_k_w_per_m_k": 0.808, "along_x_y_and_z_at_300_k_w_per_m_k": [0.747, 0.827, 0.851], "by_temperature_w_per_m_k": {"100 K": 0.404, "150 K": 0.555, "200 K": 0.668, "250 K": 0.75, "300 K": 0.808, "400 K": 0.881, "500 K": 0.921, "600 K": 0.945}}, "dielectric_response": {"method": "Perturbation theory in r²SCAN+rVV10 by our DFT code, on a shifted 2×2×2 mesh, with the ions' part from the harmonic modes at Γ. One soft mode can dominate that part in a cell.", "known_error": "These weren't themselves checked against measurements. In 356 oxide cells both constants were a median 2% above those of a method in VASP, whose static constant erred by about 25% against measured oxides. That one was 1.6 to 1.8 times too high for five of nine films with much La or Zr, and only 0.4 to 0.6 of the four highest measured constants, those of Nb₂O₅, SrTa₂O₆, LaLuO₃ and a bismuth borate.", "electronic_dielectric_constant": 5.2, "static_dielectric_constant": 27.1, "mean_born_charges_e": {"Hf": 4.82, "Lu": 3.76, "N": -3.13, "O": -2.59, "Si": 3.42, "Zr": 5.02}}, "notes_on_the_results": {"remarks": ["1 of the 6 melts showed Bragg peaks at first, and ended amorphous only when cooled again, faster."]}, "run_times": ["r²SCAN+rVV10 relaxation, perturbation theory with a field and Allen–Feldman sums in our DFT code (102 atoms): 800 s on 16 vCPUs (AMD EPYC)."]}